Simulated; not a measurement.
{"formula": "TaSe3", "space_group": "P2_1/m", "property": "electric field gradients and quadrupole couplings", "method": {"name": "r²SCAN+rVV10", "program": "dft", "known_error": "In our tests on 74 crystals, 83 quadrupole couplings of various elements lay typically 10% from the measured ones, and within 25% four times in five, though small ones can be far off."}, "notes": ["The gradients are for atoms at rest. Vzz is the tensor's principal value of largest size. A coupling is the size of eQVzz/h, for the isotope's tabulated quadrupole moment Q (Stone, IAEA, INDC(NDS)-0833, 2021). A site's number counts its element's sites in the structure's order.", "Spin–orbit coupling is left out, which can move the gradients at and beside Ta. In our tests it moved some heavy elements' by next to nothing, and Bi's in Bi₂Se₃ by over half.", "The remaining notes are on the crystal's structure and ground state.", "A crystal with this formula and space group has been made, but this one began from another, predicted structure, and needn't have the same arrangement of atoms."], "caution": "Some of these results are doubtful; see the notes after them.", "structure": {"cell": {"a": 5.335, "b": 3.472, "c": 9.299, "beta": 97.97}, "sites": [["Ta", "2e", 0.2091, 0.25, 0.3313], ["Se", "2e", 0.0745, 0.25, 0.8285], ["Se", "2e", 0.5847, 0.25, 0.8291], ["Se", "2e", 0.7387, 0.25, 0.4533]], "relaxed_in": "r²SCAN+rVV10", "starting_structure": "a calculated one from the Alexandria database"}, "values": {"sites": {"Ta": {"Vzz_1e21_V_per_m2": 16.4, "asymmetry": 0.26, "Vzz_axis": "along a", "isotope": "181Ta", "quadrupole_coupling_size_MHz": 1260, "highest_NQR_line_MHz": 268}, "Se1": {"Vzz_1e21_V_per_m2": 24.8, "asymmetry": 0.26}, "Se2": {"Vzz_1e21_V_per_m2": 24.6, "asymmetry": 0.26}, "Se3": {"Vzz_1e21_V_per_m2": 6.12, "asymmetry": 0.85}}}, "ground_state": {"method": "r²SCAN+rVV10", "program": "dft", "energy_above_hull_meV_per_atom": 40, "magnetic_order": "none"}, "notes_on_the_results": {"notes": ["By Löwdin's projections, Ta's d orbitals hold 3.78 electrons, and dxy + dx²−y² − (dxz + dyz)/2 − dz² is +0.10, with z along the axis of Vzz. These counts move charge from anions to cations, so they compare only between sites with like neighbours, and to about 0.03 electron. A positive imbalance makes Vzz more positive, but uneven p orbitals, which aren't counted, often outweigh it.", "At Se1, Se2 and Se3, a coarser mesh of k-points may change the gradient by up to a quarter, or by 0.04 × 10²¹ V/m² where it is small.", "Where the asymmetry is near 1, Vzz's sign and axis say little.", "The remaining notes are on the crystal's structure and ground state.", "The crystal lies 40 meV per atom above another structure of this formula, one from the Materials Project in space group P2_1/m too but with its atoms arranged differently."]}, "run_times": {"this_property": ["r²SCAN+rVV10 single point with electric field gradients, 2 runs (8 atoms): 17 s (1,080 k-points) and 32 s (2,352 k-points) on 16 vCPUs (AMD EPYC).", "r²SCAN+rVV10 single point (8 atoms, 504 k-points): 16 s on 16 vCPUs (AMD EPYC).", "Together these used 17 vCPU-minutes."]}}